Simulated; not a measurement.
{"formula": "SrCaS2", "space_group": "P6_3/mmc", "property": "spin–orbit splittings at the band edges", "method": {"name": "r²SCAN with spin–orbit coupling", "program": "dft", "known_error": "In our tests on 11 semiconductors with no atom heavier than tellurium, r²SCAN's split-off energies were typically 5% under the measured ones (in Carrier and Wei, arXiv:cond-mat/0403409), while its gaps are usually too narrow, and its spin splittings have had only one test against measurement (Sakano et al., arXiv:1205.3005)."}, "notes": ["The bands, and so the gap, were made self-consistent with spin–orbit coupling, with no atom moved.", "The crystal has an inversion, which with time reversal keeps every level twofold, so no band's spins are split.", "The remaining notes are on the crystal's structure and ground state.", "The gap in r²SCAN+rVV10 is typically 20 to 30% too narrow, by our tests."], "caution": "The crystal's structure or ground state is in some doubt; see the notes after the results.", "structure": {"cell": {"a": 4.08, "c": 13.842}, "sites": [["Sr", "2c", "1/3", "2/3", 0.25], ["Ca", "2a", 0, 0, 0], ["S", "4f", "1/3", "2/3", 0.6166]], "relaxed_in": "r²SCAN+rVV10", "starting_structure": "a calculated one from the Alexandria database"}, "values": {"r²SCAN_gap_without_the_coupling_eV": 2.6, "r²SCAN_gap_with_the_coupling_eV": 2.6, "valence_top_at": "Γ", "conduction_bottom_at": "M", "valence_spin_splitting_meV": 0, "valence_spin_splitting_coefficient_α_eV_Å": 0, "conduction_spin_splitting_meV": 0, "conduction_spin_splitting_coefficient_α_eV_Å": 0}, "ground_state": {"method": "r²SCAN+rVV10", "program": "dft", "energy_above_hull_meV_per_atom": 63, "magnetic_order": "none"}, "notes_on_the_results": {"notes": ["Without the coupling, neither edge is a threefold level that lies clear of the other bands, so no split-off energy is given.", "The remaining notes are on the crystal's structure and ground state.", "Another structure of this formula, one from Alexandria in space group R-3m, lies 50 meV per atom below the crystal."]}, "run_times": {"this_property": ["r²SCAN single point, 2 runs (8 atoms): 7 s (72 k-points) and 14 s (243 k-points) on 4 vCPUs.", "r²SCAN single point with band energies, 2 runs (8 atoms, 72 k-points): 11 s (bands at 47 k-points) and 15 s (bands at 8 k-points) on 4 vCPUs.", "r²SCAN+SOC single point with band energies (8 atoms, 72 k-points, with a search for the band edges over many further k-points): 6 s on 16 vCPUs (AMD EPYC).", "Together these used 4.7 vCPU-minutes."]}}